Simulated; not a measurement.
{"formula": "HfTi2MnCo8", "space_group": "R3m", "property": "magnetic moments under pressure", "method": {"name": "r²SCAN, from cells of slightly less and more volume with the shape and atoms relaxed, at 0 K", "program": "dft", "known_error": "In our tests of r²SCAN on three strongly magnetic metals, the net moment's fall with pressure was within 12% of the measured one in two of them, but three times too small in YFe₂, and in 29 crystals whose d ln m/d ln V was 1 or more, another meta-GGA found no magnetic order in half, and typically differed by a factor of two in the rest."}, "notes": ["The values leave out spin–orbit coupling.", "The remaining notes are on the crystal's structure and ground state.", "r²SCAN puts the magnetic metals Cr, Fe and Co too low in energy beside many of their compounds, so one that has been made can seem unstable, most of all where that element is among its competing phases.", "r²SCAN can give a metal moments that are too large, or that the real one lacks, and can choose the wrong order."], "structure": {"cell": {"a": 4.748, "c": 23.325}, "sites": [["Hf", "3a", 0, 0, 0], ["Ti", "3a", 0, 0, 0.1279], ["Ti", "3a", 0, 0, 0.5051], ["Mn", "3a", 0, 0, 0.6259], ["Co", "3a", 0, 0, 0.314], ["Co", "3a", 0, 0, 0.8142], ["Co", "9b", 0.1659, 0.8341, 0.3991], ["Co", "9b", 0.1677, 0.8323, 0.8965]], "relaxed_in": "r²SCAN", "starting_structure": "a calculated one, made by putting other elements into a structure from the Materials Project or the Crystallography Open Database and relaxing it with the learned potential PET-OMat"}, "values": {"log_moment_slope_with_log_volume": 1.11, "hydrostatic_bulk_modulus_GPa": 178}, "ground_state": {"method": "r²SCAN", "program": "dft", "energy_above_hull_meV_per_atom": 41, "magnetic_order": "ferrimagnetic"}, "notes_on_the_results": {"notes": ["With 2% less and more volume (steps of 0.02 in ln V), and the shape and atoms relaxed, in the same magnetic order, the pressure changes by +3.74 and −3.40 GPa, which is a bulk modulus of 178 GPa. Each 1% of volume changes a by 0.33% and c by 0.35%.", "The integral of the spin density's size, which is 1.69 μB per atom, changes by −2.22% when squeezed and by +2.22% when stretched, so d ln m/d ln V is 1.11. The net moment changes by −0.150 and +0.154 μB per formula unit."]}, "run_times": {"this_property": ["r²SCAN relaxation in a fixed cell, 5 runs (12 atoms, 784 k-points, spin-polarised): from 27 s (1 step) to 93 s (3 steps) on 16 vCPUs, summing to 5.5 min."]}}